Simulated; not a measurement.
{"formula": "Pr2O3", "space_group": "Ia-3", "property": "band gap", "method": {"name": "HSE06, without phonons or spin–orbit coupling", "program": "our DFT code"}, "notes": ["HSE06's band edges were sought on its k-mesh, at points where the ground state's bands lie at or near their edges, and where its own levels pointed to a narrower gap. So a place that symmetry doesn't fix is usually taken from those bands, and is only rough.", "Real 4f levels can lie within the gap, and absorb light below it.", "Coordinates of k are in the reciprocal axes of the conventional cell.", "The remaining notes are on the crystal's structure and ground state.", "Pr is calculated as trivalent, with its 4f electrons held in the core, so their moment and levels are left out. Its PAW file is pslibrary's, regenerated with an added f projector that was set by agreement with VASP.", "Pr's filled 4f level can really lie above the anions' bands, and narrow the gap greatly. Pr₂O₃'s measured optical gap is 3.9 eV (quoted by Boust et al., arXiv:2110.00400), while in our test HSE06 gave 5.3 with Pr's 4f shell frozen."], "values": {"band_gap_eV": 5.03, "gap_type": "indirect", "valence_top_at": "near k = (0.53, 0, 0)", "conduction_bottom_at": "Γ", "least_direct_gap_eV": 5.08, "least_direct_gap_at": "Γ"}, "measured": ["Measured on Pr2O3 (phase not stated): band gap 3.8 eV.", "Measured on Pr2O3 (P-3m1): band gap 3.9 eV (single crystal, optical absorption edge).", "Measured on Pr2O3 (hexagonal, P-3m1): band gap 3.8 eV."], "structure": {"cell": {"a": 11.264}, "sites": [["Pr", "8a", 0, 0, 0], ["Pr", "24d", 0.2804, 0, 0.25], ["O", "48e", 0.1007, 0.1406, 0.6284]], "relaxed_in": "r²SCAN", "starting_structure": "a calculated one from the Materials Project"}, "ground_state": {"method": "r²SCAN", "program": "our DFT code", "energy_above_hull_meV_per_atom": 0, "band_gap_eV": 4.07, "magnetic_order_without_4f_moments": "none"}, "notes_on_the_results": {"notes": ["At their nearest, the two edges' k-points lie 0.30 Å⁻¹ apart."], "on_the_method": {"known_error": "In our tests on crystals other than halides to which it gave 4 to 6 eV, HSE06 missed 14 measured band gaps by 0.4 eV on average, nearly always too narrow, and 28 edges of absorption by as much, either way."}}, "run_times": {"this_property": ["Our DFT code, HSE06 single point with band energies (40 atoms, 2×2×2 k-mesh, bands at 3 k-points): 7.3 min on 16 vCPUs (AMD EPYC)."]}}